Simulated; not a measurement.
{"formula": "Pb2VO2(SeO3)2Cl", "space_group": "P2_1", "property": "orbital make-up of the electronic states", "method": {"name": "r²SCAN, with Löwdin's projections of the states", "program": "our DFT code", "known_error": "In our tests on 61 crystals, our DFT code and VASP agreed within 0.05 eV on a centre and 1 point on a share nine times in ten, but another choice of orbitals often changes a share by 10 to 60% of itself, and typically moves a centre by 0.1 eV, or by 0.3 for an early metal's d and 0.7 for a metal's p."}, "notes": ["Our DFT code projects the states on free atoms' orbitals, made orthogonal by Löwdin's method, and our own script averages over energy, so counts and shares are approximate.", "A shell's centre is the mean energy of the middle 80% of its filled states, over all its element's atoms, and its marks are the means around their 10% and 90% points. Its count includes its share of the bonds, so a formally empty shell has one too.", "What a shell has below the lowest energy that is counted, as in the 2s bands of N, O and F, is left out, so its count can be short.", "Energies are from the valence-band top, and states are counted down to −12 eV, or −17 for Pb 6s. A shell may have gaps between its marks, so its centre is a mean and needn't be a level. Weight in a distant band can pull a mark far out, and the centre too.", "The shares of the highest filled and the lowest empty state are means over any states that are degenerate with them. Those within 0.3 eV can differ, since a flatter band nearby can outweigh that state.", "The rest of the states lies in shells that aren't named, such as most elements' outer s, or in no orbital, as between the atoms. Most metals' empty p shells aren't projected on, so their neighbours' counts and shares take in part of that weight.", "These states are calculated without spin–orbit coupling, which would split Pb 6p and Se 4p.", "The remaining notes are on the crystal's structure and ground state.", "The gap in r²SCAN is typically 20 to 30% too narrow, by our tests."], "structure": {"cell": {"a": 8.404, "b": 5.297, "c": 10.774, "beta": 112.11}, "sites": [["Pb", "2a", 0.1771, 0, 0.1862], ["Pb", "2a", 0.2982, 0.4585, 0.5028], ["V", "2a", 0.3517, 0.4724, 0.94], ["Se", "2a", 0.1265, 0.963, 0.8052], ["Se", "2a", 0.4897, 0.4534, 0.2737], ["Cl", "2a", 0.1212, 0.9408, 0.4424], ["O", "2a", 0.0864, 0.4136, 0.2555], ["O", "2a", 0.1352, 0.2333, 0.8939], ["O", "2a", 0.1843, 0.7366, 0.934], ["O", "2a", 0.3268, 0.3848, 0.127], ["O", "2a", 0.3341, 0.5108, 0.7862], ["O", "2a", 0.4188, 0.709, 0.334], ["O", "2a", 0.4409, 0.2278, 0.3698], ["O", "2a", 0.4734, 0.1547, 0.969]], "relaxed_in": "r²SCAN", "starting_structure": "a measured one from the Crystallography Open Database"}, "values": {"filled_shells": {"Pb 6s": {"electrons_per_atom": 1.9, "centre_eV": -5.35, "lower_mark_eV": -7.1, "upper_mark_eV": -0.6}, "Pb 6p": {"electrons_per_atom": 0.9, "centre_eV": -2.84, "lower_mark_eV": -5.7, "upper_mark_eV": -1.1}, "V 3d": {"electrons_per_atom": 2.9, "centre_eV": -3.72, "lower_mark_eV": -5.6, "upper_mark_eV": -1.9}, "Se 4p": {"electrons_per_atom": 2.1, "centre_eV": -4.83, "lower_mark_eV": -6.6, "upper_mark_eV": -1.3}, "Cl 3p": {"electrons_per_atom": 5.5, "centre_eV": -1.46, "lower_mark_eV": -3.0, "upper_mark_eV": -0.4}, "O 2p": {"electrons_per_atom": 4.8, "centre_eV": -2.81, "lower_mark_eV": -5.9, "upper_mark_eV": -0.8}}, "shares_within_0.3_eV_of_the_valence_band_top_percent": {"O 2p": 54, "Cl 3p": 19, "Pb 6s": 13, "Se 4p": 5, "Pb 6p": 2, "the rest": 6}, "shares_within_0.3_eV_of_the_conduction_band_bottom_percent": {"V 3d": 79, "O 2p": 17, "Se 4p": 1, "Pb 6p": 1, "the rest": 2}, "shares_of_the_highest_filled_state_percent": {"O 2p": 52, "Cl 3p": 19, "Pb 6s": 14, "Se 4p": 6, "Pb 6p": 3, "the rest": 7}, "shares_of_the_lowest_empty_state_percent": {"V 3d": 81, "O 2p": 15, "Pb 6p": 1, "Se 4p": 1, "the rest": 2}}, "ground_state": {"method": "r²SCAN", "program": "our DFT code", "energy_above_hull_meV_per_atom": 0, "magnetic_order": "none"}, "run_times": {"this_property": ["Our DFT code, r²SCAN single point with density of states (28 atoms, 60 k-points, 462-point k-mesh for the density of states): 2.4 min on 16 vCPUs (AMD EPYC)."]}}